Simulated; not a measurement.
{"formula": "Na4PdIn3O8", "space_group": "C2/m", "property": "refractive index and optical absorption", "method": {"name": "r²SCAN by independent particles, moved to HSE06's gap, without excitons, local fields, phonons or spin–orbit coupling", "program": "dft", "known_error": "We have no test on magnets, and in our tests on 54 other crystals with direct gaps over 1.2 eV, it missed the refractive index measured below the gap by 3% on average."}, "notes": ["Spin–orbit coupling, which is left out, may change the gap and this spectrum.", "The onsets share the error of HSE06's gap. In our one test on a magnet of a 4d or 5d metal HSE06's gap was about 2 eV wider than the measured one, and in 44 magnetic insulators of 3d metals it missed by 0.7 eV on average.", "The remaining notes are on the crystal's structure and ground state.", "r²SCAN can choose the wrong magnetic order, or give one to a crystal that really has none."], "caution": "Some of these results are doubtful; see the notes after them.", "values": {"refractive_index_at_long_wavelengths": 2.03, "electronic_permittivity": 4.1, "refractive_index_at_589_nm": 2.19, "refractive_index_at_589_nm_by_polarisation": {"nearly perpendicular to the ab plane": 2.02, "along b": 2.19, "at 7° from a": 2.34}, "birefringence_at_long_wavelengths": 0.181, "birefringence_at_589_nm": 0.323, "abbe_number": null, "onset_of_direct_absorption_at_1_per_μm_eV": 2.28, "onset_above_band_gap_eV": 0.06, "onset_of_direct_absorption_at_10_per_μm_eV": 2.57, "direct_absorption_at_589_nm_per_μm": 0, "efficiency_of_an_ideal_solar_cell_0.5_μm_thick_by_direct_absorption_percent": 15.6}, "structure": {"cell": {"a": 11.28, "b": 6.374, "c": 6.527, "beta": 124.07}, "sites": [["Na", "2a", 0, 0, 0], ["Na", "2b", 0, 0.5, 0], ["Na", "4e", 0.25, 0.25, 0], ["Pd", "2c", 0, 0, 0.5], ["In", "2d", 0, 0.5, 0.5], ["In", "4f", 0.25, 0.25, 0.5], ["O", "4i", 0.2524, 0, 0.7269], ["O", "4i", 0.2642, 0, 0.2842], ["O", "8j", 0.012, 0.2379, 0.2935]], "relaxed_in": "r²SCAN", "starting_structure": "a calculated one from the Alexandria database"}, "ground_state": {"method": "r²SCAN", "program": "dft", "energy_above_hull_meV_per_atom": 36, "magnetic_order": "antiferromagnetic"}, "notes_on_the_results": {"notes": ["Every transition is moved up by 1.29 eV, which makes the least direct gap 2.28 eV, as in HSE06. The band gap in HSE06 is 2.21 eV, and without phonons nothing is absorbed between the two. The calculated cell, of 32 atoms, is nearly 8 copies of a smaller one, whose bands it folds together, so the least direct gap here may be an indirect gap of that smaller cell.", "The transition across r²SCAN's least direct gap is forbidden or nearly so: its Kane energy 2|p|²/m is under 0.01 eV. The first transition at that point whose mean Kane energy is 1 eV or more lies 2.84 eV higher.", "The polarisations' onsets lie close together: their spread, from where one reaches 1 per μm to where all do, is 0.03 eV.", "Up to 9 eV, the mean ε₂, smoothed by 0.1 eV, has peaks of 1.5 at 2.6 eV, 3.1 at 4.3 eV, 4.1 at 5.3 eV and 4.2 at 5.8 eV.", "The mean index rises by 0.2843 from 656 to 486 nm, for an Abbe number of 4.2, which doesn't count, since the crystal absorbs at or near those wavelengths.", "Sunlight (AM1.5G) offers 10.4 mA/cm² above the band gap of 2.21 eV, of which a film 500 nm thick on a mirror, with no reflection at its front, absorbs 8.9 by direct transitions. With only the radiative loss of a perfect absorber with that gap, a film's efficiency would be 15.6%. That is as uncertain as the absorption near the edge.", "The shift exceeds the gap that it corrects, so the strength of the absorption near the edge is uncertain. Where that absorption is strong, the index is uncertain too, even at long wavelengths. In a magnet one shift for all transitions is crude, and those within an ion's own shell, which colour many such crystals, are missing.", "The remaining notes are on the crystal's structure and ground state.", "Without a U, the gap in r²SCAN of a compound with moments on an open d shell can be several times too narrow."]}, "run_times": {"this_property": ["HSE06 single point with band energies (32 atoms, 24 k-points, bands at 6 k-points, spin-polarised): 74 s on 16 vCPUs (Intel Xeon).", "r²SCAN single point with independent-particle optics (32 atoms, 108 k-points, 239 bands, k·p interpolation between the k-points, spin-polarised): 64 s on 16 vCPUs (AMD EPYC).", "r²SCAN single point with independent-particle optics (32 atoms, 108 k-points, 1 k-point for the optics, 50 empty bands, spin-polarised): 47 s on 16 vCPUs (Intel Xeon).", "Together these used 49 vCPU-minutes."]}}